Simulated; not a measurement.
{"formula": "La6RuIn2", "space_group": "P-62m", "property": "relaxed structure and formation energy", "method": {"name": "r²SCAN", "program": "dft", "known_error": "On alloys and other crystals with few anions or none in our tests, it missed measured formation enthalpies by 0.05 eV per atom and volumes by 1.5% on average. Its competing phases and elements may have used any of our builds. Put on one zero, their energies agreed within 0.13 meV per atom in nine of ten, but about one magnetic run in fifty ended in another state."}, "notes": ["A learned potential took the relaxation's first steps, and DFT finished it. No distortion of lower symmetry was looked for, except any that an order of spins or orbitals brings, so the crystal may be unstable against one.", "The hull is built from a list of measured and predicted phases of these elements, in the same method. Most of those were relaxed by a learned potential and then loosely by DFT, which in a few left the potential's cell as it was.", "In our tests the cohesive energies of 22 transition metals missed by 0.4 eV per atom on average, and a compound carries its elements' errors in proportion.", "The states at the Fermi level are averaged over about 0.1 eV.", "A label such as La1 counts that element's sites, in the structure's order.", "The formation energy is relative to double hcp La, hcp Ru and tetragonal In.", "Our list of phases has no other structure of this formula, so none was compared."], "caution": "Some of these results are doubtful; see the notes after them.", "values": {"formation_energy_eV_per_atom": -0.409, "energy_above_hull_meV_per_atom": 57, "cohesive_energy_eV_per_atom": 4.26, "band_gap_eV": 0.0, "states_at_fermi_level_per_eV_per_atom": 1.15, "unenhanced_sommerfeld_coefficient_mJ_per_K2_per_mol_of_atoms": 2.7, "density_g_per_cm3": 6.74, "volume_Å3_per_atom": 31.86, "magnetic_order": "ferromagnetic", "kind_of_order_is_decided_in_this_method": false, "net_moment_μB_per_formula_unit": 1.43, "dimensions_of_bonding": 3, "is_polar": false, "nearest_neighbours_Å": {"La–Ru": 2.9, "La–In": 3.42}, "neighbours": {"La1": "4 In at 3.42 Å, 1 Ru at 3.65 Å and 8 La (4 at 3.76, 2 at 3.89 and 2 at 4.01 Å)", "La2": "2 Ru at 2.90 Å (87° apart), 2 In at 3.59 Å and 10 La at 3.63 to 4.01 Å", "Ru": "9 La (6 at 2.90 and 3 at 3.65 Å)", "In": "9 La (6 at 3.42 and 3 at 3.59 Å)"}, "lowest_mixture_of_other_formulas": [{"formula": "La8RuIn3", "space_group": "P6_3mc", "share_of_atoms": 0.762, "formation_energy_eV_per_atom": -0.482, "structure_is_by_analogy": true}, {"formula": "La3RuIn", "space_group": "P6_3/mmc", "share_of_atoms": 0.159, "formation_energy_eV_per_atom": -0.502, "structure_is_from": "OQMD"}, {"formula": "La4Ru", "space_group": "I4_1/amd", "share_of_atoms": 0.079, "formation_energy_eV_per_atom": -0.244, "structure_is_from": "Alexandria"}], "energy_above_that_mixture_meV_per_atom": 57}, "structure": {"cell": {"a": 9.088, "c": 4.009}, "sites": [["La", "3f", 0.402, 0, 0], ["La", "3g", 0.7692, 0, 0.5], ["Ru", "1a", 0, 0, 0], ["In", "2d", "1/3", "2/3", 0.5]], "relaxed_in": "r²SCAN", "before_relaxation": {"source": "a calculated one from the Alexandria database", "space_group": "P-62m", "cell": {"a": 9.051, "c": 3.968}, "sites": [["La", "3f", 0.3978, 0, 0], ["La", "3g", 0.7649, 0, 0.5], ["Ru", "1a", 0, 0, 0], ["In", "2d", "1/3", "2/3", 0.5]]}}, "notes_on_the_results": {"notes": ["The magnetic order is undecided, since the lowest states are too close to rank with confidence. DFT often gives a metal weak moments that the real one lacks, so this one's may not be real.", "In its magnetic order, a distortion shifts atoms by up to 0.03 Å, which is averaged out in the structure that is given."]}, "run_times": {"relaxation_and_ground_state": ["The learned potential PET-MAD, first guess at the structure, which DFT may not use (9 atoms): 11 s on 4 vCPUs (AMD EPYC).", "r²SCAN single point, 10 runs (9 atoms): from 16 s (144 k-points, light settings) to 3.5 min (144 k-points, spin-polarised, light settings) on 4 vCPUs (AMD EPYC), summing to 16 min.", "r²SCAN single point, 6 runs (spin-polarised): from 34 s (18 atoms, 80 k-points, light settings) to 2.9 min (18 atoms, 216 k-points) on 16 vCPUs (AMD EPYC), summing to 6.8 min.", "r²SCAN relaxation, 6 runs (spin-polarised): from 50 s (9 atoms, 144 k-points, 4 steps) to 3.0 min (18 atoms, 72 k-points, 8 steps) on 16 vCPUs (AMD EPYC), summing to 10 min.", "r²SCAN single point with band energies (9 atoms, 432 k-points, bands at 144 k-points, spin-polarised): 3.0 min on 16 vCPUs (Intel Xeon).", "Together these used 6.5 vCPU-hours."]}}